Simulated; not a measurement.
{"formula": "La2HgGe2", "space_group": "P4/mbm", "property": "plasma frequency and Fermi velocity", "method": {"name": "r²SCAN", "program": "The DFT code and BoltzTraP2 26.3.1", "known_error": "In our tests on 28 metals, its plasma frequencies missed the measured ones by 13% in the median and were mostly too high, most of all in the magnets Fe and FeSn, at 1.7 and 2.6 times the measured."}, "notes": ["BoltzTraP2 interpolated the bands from 210 irreducible k-points. The sums over the Fermi surface are at 300 K, without spin–orbit coupling. The plasma frequency is Drude's, unscreened. All electrons are taken to have one mean free path λ, which isn't calculated. Correlations that make electrons heavier are left out."], "values": {"plasma_frequency_eV": 2.72, "rms_fermi_velocity_1e5_m_per_s": 3.82, "resistivity_times_mean_free_path_1e-16_ohm_m2": 27.0, "lowest_plasma_frequency_eV": 2.7, "highest_plasma_frequency_eV": 2.75, "resistivity_times_mean_free_path_along_best_axis_1e-16_ohm_m2": 24.9, "resistivity_times_mean_free_path_along_worst_axis_1e-16_ohm_m2": 28.3}, "structure": {"cell": {"a": 7.779, "c": 4.358}, "sites": [["La", "4g", 0.1828, 0.6828, 0], ["Hg", "2b", 0, 0, 0.5], ["Ge", "4h", 0.3866, 0.8866, 0.5]], "relaxed_in": "r²SCAN", "starting_structure": "a calculated one from the Alexandria database"}, "ground_state": {"method": "r²SCAN", "program": "dft", "energy_above_hull_meV_per_atom": 0, "magnetic_order": "none"}, "notes_on_the_results": {"notes": ["The plasma frequency is 2.70 eV in the ab plane and 2.75 along c, with a root mean square of 2.72. On their own k-mesh, these sums have 0.51 states per eV and atom at the Fermi level.", "The resistivity times λ is 28.3 × 10⁻¹⁶ Ω m² in the ab plane and 24.9 along c, with a harmonic mean of 27.0."]}, "run_times": {"this_property": ["r²SCAN single point with band energies (10 atoms, 225 k-points, bands at 42 k-points): 31 s on 4 vCPUs (Intel Xeon).", "r²SCAN single point with band energies, 4 runs (10 atoms, 225 k-points): from 11 s (bands at 90 k-points) to 37 s (bands at 320 k-points) on 16 vCPUs (Intel Xeon), summing to 94 s.", "BoltzTraP2, band interpolation and Boltzmann transport, 3 runs (10 atoms, 7 bands): from 2 s (90 irreducible k-points) to 3 s (210 irreducible k-points) on 4 vCPUs (AMD EPYC), summing to 8 s.", "Together these used 28 vCPU-minutes."]}}